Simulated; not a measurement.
{"formula": "Cu2HgSnTe2S2", "space_group": "C2", "property": "quasiparticle band gap", "method": {"name": "G₀W₀ from HSE06 with the DFT code's correction for the incomplete basis, without phonons or spin–orbit coupling", "program": "The DFT code, with the basis correction from", "known_error": "In our tests on 40 compounds of Cu, G₀W₀ from HSE06 with the basis correction and the self-energy's diagonal alone missed 27 measured band gaps by 0.2 eV on average (by 5% in the median) and by 0.9 at worst, and was too wide in 20 and too narrow in 7. It lay from 0.15 eV above to 0.96 eV above the 13 measured optical gaps, which excitons can lower, and differed from them by 14% in the median. Spin–orbit coupling was included in 1 of those tests."}, "notes": ["Spin–orbit coupling on Hg, Sn and Te can narrow the gap by tenths of an eV or more where their p or d states form a band edge, above all a degenerate one.", "The remaining notes are on the crystal's structure and ground state.", "r²SCAN+rVV10 puts Cu's and Ag's filled d levels too high, so such a compound's gap is typically 0.6 to 1.1 eV too narrow, and can close."], "values": {"band_gap_eV": 0.66, "gap_type": "direct", "valence_top_at": "Γ", "conduction_bottom_at": "Γ", "least_direct_gap_eV": 0.66, "numerical_error_eV": 0.25, "quasiparticle_weight_at_valence_top": 0.72, "quasiparticle_weight_at_conduction_bottom": 0.76, "gap_between_the_same_states_in_HSE06_eV": 0.56, "gap_between_the_same_states_with_bare_exchange_eV": 6.4, "band_gap_with_spin_orbit_eV": null}, "structure": {"cell": {"a": 12.928, "b": 5.87, "c": 5.886, "beta": 116}, "sites": [["Cu", "4c", 0.2498, 0, 0.3033], ["Hg", "2a", 0, 0.4863, 0], ["Sn", "2b", 0, 0.0386, 0.5], ["Te", "4c", 0.1473, 0.763, 0.8891], ["S", "4c", 0.1383, 0.251, 0.3928]], "relaxed_in": "r²SCAN+rVV10", "starting_structure": "a calculated one from the Open Quantum Materials Database"}, "ground_state": {"method": "r²SCAN+rVV10", "program": "dft", "energy_above_hull_meV_per_atom": 53, "band_gap_eV": 0.0, "band_gap_with_spin_orbit_eV": 0.0, "magnetic_order": "none"}, "notes_on_the_results": {"notes": ["On 64 k-points, with the screening and the empty bands cut off at 100 eV, G₀W₀'s gap is an unconverged 0.36 eV between the final edge states. Extrapolating the mesh, from 32 and 64 points, changes that by +0.05 eV. The DFT code's own correction for the incomplete basis, taken from two further runs on that finer mesh, one without it and one with it and with the program's own choice of bands and screening cutoff, changes it by +0.25 eV. The numerical error is about ±0.25 eV, mostly from the basis. The basis's share of that error isn't measured for this crystal, but is taken as 40% of the correction, and at least 0.25 eV.", "The compact d levels of Cu converge very slowly with the basis in GW, so where they form a band edge, the gap rests on the DFT code's correction for that basis, and may be off by a few tenths of an eV.", "The gap with spin–orbit coupling isn't given. The coupling's effect is taken from r²SCAN's band edges, and without a hybrid the crystal has hardly any gap.", "As is usual, this G₀W₀ takes only the self-energy's diagonal, and linearises the quasiparticle equation. The weights Z are from the runs without the basis correction.", "The DFT code gives the quasiparticle levels and their correction for the basis, and our own scripts extrapolate them in k-points and interpolate them onto a denser mesh of k-points."]}, "run_times": {"this_property": ["G₀W₀@HSE06 quasiparticle energies with their ground state (8 atoms, 32 k-points, 514 bands, 100 eV screening cutoff): 42 s on 16 vCPUs (Intel Xeon).", "G₀W₀@HSE06 quasiparticle energies with their ground state (8 atoms, 4×4×4 k-mesh, 514 bands, 100 eV screening cutoff): 40 s on 60 vCPUs (Intel Xeon).", "r²SCAN+rVV10 single point with band energies (8 atoms, 245 k-points, bands at 22 k-points): 33 s on 4 vCPUs (Intel Xeon Platinum 8175M).", "G₀W₀@HSE06 quasiparticle energies without the basis correction, with their ground state (8 atoms, 4×4×4 k-mesh, 514 bands, 100 eV screening cutoff): 4.3 min on 4 vCPUs (Intel Xeon).", "G₀W₀@HSE06 quasiparticle energies with the basis correction, with their ground state (8 atoms, 4×4×4 k-mesh, 323 bands, 100 eV screening cutoff): 3.2 min on 4 vCPUs (Intel Xeon).", "r²SCAN single point, 2 runs (8 atoms): 5 s (48 k-points) and 30 s (432 k-points) on 4 vCPUs.", "r²SCAN single point with band energies (8 atoms, 245 k-points, bands at 282 k-points): 44 s on 4 vCPUs (AMD EPYC 9R45).", "r²SCAN single point with band energies (8 atoms, 245 k-points, bands at 1,056 k-points): 94 s on 16 vCPUs (AMD EPYC).", "r²SCAN single point with band energies (8 atoms, 245 k-points, bands at 5 k-points): 3 s on one H100 GPU.", "Together these used 1.9 vCPU-hours and 3 s of an H100."]}}